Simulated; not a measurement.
{"formula": "Sc3RuAg2", "space_group": "P4/mmm", "property": "electric field gradients and quadrupole couplings", "method": {"name": "r²SCAN", "program": "dft", "known_error": "In our tests on 74 crystals, 83 quadrupole couplings of various elements lay typically 10% from the measured ones, and within 25% four times in five, though small ones can be far off."}, "notes": ["The gradients are for atoms at rest. Vzz is the tensor's principal value of largest size. A coupling is the size of eQVzz/h, for the isotope's tabulated quadrupole moment Q (Stone, IAEA, INDC(NDS)-0833, 2021). A site's number counts its element's sites in the structure's order."], "caution": "Some of these results are doubtful; see the notes after them.", "values": {"sites": {"Sc1": {"Vzz_1e21_V_per_m2": -0.69, "asymmetry": 0.0, "Vzz_axis": "along c", "isotope": "45Sc", "quadrupole_coupling_size_MHz": 3.65, "highest_NQR_line_MHz": 0.782}, "Sc2": {"Vzz_1e21_V_per_m2": 0.61, "asymmetry": 0.0, "Vzz_axis": "along c (towards a neighbouring Sc)", "isotope": "45Sc", "quadrupole_coupling_size_MHz": 3.24, "highest_NQR_line_MHz": 0.695}, "Ru": {"Vzz_1e21_V_per_m2": 5.11, "asymmetry": 0.0, "isotope": "101Ru", "quadrupole_coupling_size_MHz": 56.8, "highest_NQR_line_MHz": 17.1}, "Ag": {"Vzz_1e21_V_per_m2": -2.21, "asymmetry": 0.0}}}, "structure": {"cell": {"a": 3.277, "c": 10.424}, "sites": [["Sc", "1a", 0, 0, 0], ["Sc", "2g", 0, 0, 0.3541], ["Ru", "1d", 0.5, 0.5, 0.5], ["Ag", "2h", 0.5, 0.5, 0.1756]], "relaxed_in": "r²SCAN", "starting_structure": "a calculated one from the Alexandria database"}, "ground_state": {"method": "r²SCAN", "program": "dft", "energy_above_hull_meV_per_atom": 5, "magnetic_order": "none"}, "notes_on_the_results": {"notes": ["At Sc1, a coarser mesh of k-points changes the gradient by 5%.", "At Ru and Ag, a coarser mesh of k-points may change the gradient by up to a quarter, or by 0.04 × 10²¹ V/m² where it is small."]}, "run_times": {"this_property": ["r²SCAN single point with electric field gradients (6 atoms, 3,528 k-points): 11 s on 16 vCPUs (AMD EPYC).", "r²SCAN single point with electric field gradients (6 atoms, 1,600 k-points): 25 s on 4 vCPUs (AMD EPYC).", "Together these used 4.6 vCPU-minutes."]}}